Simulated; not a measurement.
{"formula": "YNi4Ga", "space_group": "Cmmm", "property": "relaxed structure and formation energy", "method": {"name": "r²SCAN", "program": "dft", "known_error": "On alloys and other crystals with few anions or none in our tests, it missed measured formation enthalpies by 0.05 eV per atom and volumes by 1.5% on average. Its competing phases and elements may have used any of our builds. Put on one zero, their energies agreed within 0.13 meV per atom in nine of ten, but about one magnetic run in fifty ended in another state."}, "notes": ["A learned potential took the relaxation's first steps, and DFT finished it. No distortion of lower symmetry was looked for, except any that an order of spins or orbitals brings, so the crystal may be unstable against one.", "The hull is built from a list of measured and predicted phases of these elements, in the same method. Most of those were relaxed by a learned potential and then loosely by DFT, which in a few left the potential's cell as it was.", "In our tests the cohesive energies of 22 transition metals missed by 0.4 eV per atom on average, and a compound carries its elements' errors in proportion.", "The states at the Fermi level are averaged over about 0.1 eV.", "A label such as Ni1 counts that element's sites, in the structure's order.", "The formation energy is relative to hcp Y (ferromagnetic in r²SCAN, unlike the real metal; the moments lower that metal by about 40 meV per Y atom), ferromagnetic fcc Ni and α-Ga."], "values": {"formation_energy_eV_per_atom": -0.467, "energy_above_hull_meV_per_atom": 0, "cohesive_energy_eV_per_atom": 4.73, "band_gap_eV": 0.0, "states_at_fermi_level_per_eV_per_atom": 0.47, "unenhanced_sommerfeld_coefficient_mJ_per_K2_per_mol_of_atoms": 1.12, "density_g_per_cm3": 7.9, "volume_Å3_per_atom": 13.78, "magnetic_order": "none", "dimensions_of_bonding": 3, "is_polar": false, "nearest_neighbours_Å": {"Ni–Ga": 2.44, "Ni–Ni": 2.44, "Y–Ni": 2.77}, "neighbours": {"Y": "14 Ni (2 at 2.77, 4 at 2.86 and 8 at 3.14 Å) and 4 Ga at 3.18 Å", "Ni1": "2 Ga at 2.44 Å, 6 Ni (4 at 2.44 and 2 at 2.48 Å) and 4 Y at 3.14 Å [icosahedron]", "Ni2": "7 Ni (4 at 2.44, 2 at 2.82 and 1 at 2.85 Å), 2 Ga at 2.44 Å and 3 Y (1 at 2.77 and 2 at 2.86 Å)", "Ga": "8 Ni at 2.44 Å and 4 Y at 3.18 Å [icosahedron]"}, "shortest_distances_of_other_pairs_Å": {"Y–Y": 3.98, "Ga–Ga": 3.98}, "lowest_mixture_of_other_formulas": [{"formula": "Y2Ni9Ga", "space_group": "Cmmm", "share_of_atoms": 0.667, "formation_energy_eV_per_atom": -0.375, "structure_is_by_analogy": true}, {"formula": "YNi3Ga2", "space_group": "P-62m", "share_of_atoms": 0.333, "formation_energy_eV_per_atom": -0.566, "structure_is_by_analogy": true}], "energy_above_that_mixture_meV_per_atom": -28}, "structure": {"cell": {"a": 4.954, "b": 8.396, "c": 3.975}, "sites": [["Y", "2a", 0, 0, 0], ["Ni", "4f", 0.25, 0.25, 0.5], ["Ni", "4i", 0, 0.3304, 0], ["Ga", "2c", 0.5, 0, 0.5]], "relaxed_in": "r²SCAN", "before_relaxation": {"source": "a guess, made by putting other elements into another crystal's structure, and relaxing or resizing it with learned potentials", "space_group": "Cmmm", "cell": {"a": 4.952, "b": 8.384, "c": 3.977}, "sites": [["Y", "2a", 0, 0, 0], ["Ni", "4f", 0.25, 0.25, 0.5], ["Ni", "4i", 0, 0.3319, 0], ["Ga", "2c", 0.5, 0, 0.5]]}}, "notes_on_the_results": {"notes": ["The YNi₃Ga₂ in the mixture lies 14 meV per atom below a measured form, which is in space group P6/mmm (COD 1523637).", "Another structure of this formula, one built by analogy with a form of TbCo₄Ga, in space group P6/mmm, lies 1 meV per atom above the crystal, which counts as a tie, and has nearly the same volume.", "The relaxed crystal is itself among the listed phases, one built by analogy with a form of CeNi₄Ga.", "No lower state came from starting with parallel spins."]}, "run_times": {"relaxation_and_ground_state": ["The learned potential PET-OMat, first guess at the structure, which DFT may not use (6 atoms): 8 s on 4 vCPUs (Intel Xeon).", "r²SCAN single point, 5 runs (6 atoms): from 8 s (120 k-points, spin-polarised) to 16 s (1,100 k-points) on 4 vCPUs (AMD EPYC), summing to 61 s.", "r²SCAN relaxation (6 atoms, 504 k-points, 6 steps): 15 s on 4 vCPUs (AMD EPYC).", "r²SCAN single point with band energies (6 atoms, 576 k-points, bands at 408 k-points): 8 s on 16 vCPUs (AMD EPYC).", "Together these used 7.7 vCPU-minutes."]}}